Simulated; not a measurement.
{"formula": "Zr2Co3Ga4", "space_group": "Fmmm", "property": "Bader charges", "method": {"name": "r²SCAN, with Bader's analysis of the density", "program": "our DFT code", "known_error": "In our tests on over 100 crystals, our DFT code's and VASP's mean charges of an element differed by 0.01 e in the median, and by about 0.3 e at most, in perchlorates, where our DFT code's match a calculation with all the electrons."}, "notes": ["Sites are numbered by element in the order of the structure's list, and are given only where an element's atoms differ by 0.05 e or more.", "A Bader charge is not an oxidation state: in a salt it's usually smaller, and in an alloy it also counts how the atoms share the space.", "Our own script averages the atoms' charges, and gives any maximum of the density on a bond between two like atoms of a non-metal or metalloid to those atoms.", "Electrons between the atoms, as in an electride, count as an atom's unless the density has a maximum there.", "The remaining notes are on the crystal's structure and ground state.", "r²SCAN puts the magnetic metals Cr, Fe and Co too low in energy beside many of their compounds, so one that has been made can seem unstable, most of all where that element is among its competing phases.", "r²SCAN can give a metal moments that are too large, or that the real one lacks, and can choose the wrong order."], "caution": "The crystal's structure or ground state is in some doubt; see the notes after the results.", "values": {"mean_charges_e": {"Zr": 1.46, "Co": -0.59, "Ga": -0.29}, "charges_of_unlike_sites_e": {"Co1": -0.55, "Co2": -0.61}, "mean_basin_volumes_Å3": {"Zr": 14.5, "Co": 13.3, "Ga": 16.1}}, "structure": {"cell": {"a": 5.072, "b": 8.709, "c": 12.073}, "sites": [["Zr", "8i", 0, 0, 0.3776], ["Co", "4a", 0, 0, 0], ["Co", "8e", 0.25, 0.25, 0], ["Ga", "16m", 0, 0.1665, 0.1628]], "relaxed_in": "r²SCAN", "starting_structure": "a calculated one from the Alexandria database"}, "ground_state": {"method": "r²SCAN", "program": "our DFT code", "energy_above_hull_meV_per_atom": 112, "magnetic_order": "antiferromagnetic"}, "notes_on_the_results": {"notes": ["The remaining notes are on the crystal's structure and ground state.", "In its magnetic order, a distortion shifts atoms by up to 0.01 Å, which is averaged out in the structure that is given."]}, "run_times": {"this_property": ["Our DFT code, r²SCAN single point with Bader charges (18 atoms, 360 k-points, spin-polarised): 69 s on 16 vCPUs (AMD EPYC)."]}}